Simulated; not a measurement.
{"material": "amorphous SiO₂/largely crystalline HfO₂ with an oxide layer of 75% Zr and 25% Ca", "family": "dipole layers between amorphous silica and largely crystalline hafnia", "design": {"dopant": "Zr", "codopant": "Ca", "share": 25}, "added_cations_1e14_per_cm2": {"Ca": 1.81, "Zr": 5.44}, "method": "Learned potentials made this structure. NEP89 quenched the two films, and PET-MAD relaxed them, and then, with every mass set to 25 u, melted the middle of the stack at 5000 K, held it at 3200 K for 4.5 ps, cooled it to 1400 K in 9 ps and then to 100 K, and relaxed it. r²SCAN at 500 eV (PAW, Γ point, dipole correction) then relaxed it for up to 12 steps, towards 0.12 eV/Å. Atoms tagged 0 stayed where the potentials put them, and those tagged 2 moved as one body. The undoped stacks' and crystalline oxides' values were calculated beforehand in the DFT code, with the same PAW files. A threshold shift is the vacuum step of a blank, which is the same stack with a layer of HfO₂, less this stack's.", "check_against_measurements": "This method missed its check: for six elements, differences between mean shifts were 0.32 V off, where 0.25 was allowed and predicting no change gives 0.44. That supports a large change's direction, and not its size. The other quantities are unchecked. No measured shift was compared for Ca. No measured shift was compared for Zr.", "limits": "There is no silicon channel, gate metal or fixed charge, and the layer was put at the interface by hand. The potentials have no explicit long-range electrostatics. PET-MAD's energies favour large dipoles more than r²SCAN's do, so it probably exaggerates differences between layers. The slab's free faces can set its gap. The melt's height is fixed by an assumed volume for each oxide, which the added thickness mostly repeats.", "note": "This is one small glass. Its step scatters from glass to glass by 0.6 to 1.2 V, depending on the layer, so only the mean of many is a prediction. A state's shares are as the DFT code divides it among the atoms, and another division would give other shares.", "zero_of_the_shifts": "The blank only adds HfO₂ to HfO₂, which should shift nothing, yet its vacuum step lies 0.26 ± 0.05 V from that of the stack with no layer, for an unknown cause. So the zero of these shifts is unsure by about that much, and those from the blank were mostly more negative than the measured ones.", "threshold_shift_of_all_cells_V": {"mean": -0.308, "standard_error": 0.065, "cells": 126, "mean_from_the_stack_with_no_layer": -0.053}, "r2SCAN": {"vacuum_step_hafnia_less_silica_eV": -1.374, "slab_gap_eV": 4.117, "highest_filled_state_shares": {"Si": 0.05, "O": 0.93, "Hf": 0.0, "Ca": 0.02, "Zr": 0.0}, "lowest_empty_state_shares": {"Si": 0.0, "O": 0.38, "Hf": 0.53, "Ca": 0.0, "Zr": 0.09}, "threshold_shift_V": -0.319, "largest_force_left_eV_per_angstrom": 0.092, "dopants": {"Ca": {"effective_coordination_number": 4.32, "oxygen_bond_angstrom": 2.28, "share_of_its_oxygens_on_Si": 0.5, "share_of_its_oxygens_on_Hf": 0.6}, "Zr": {"effective_coordination_number": 5.24, "oxygen_bond_angstrom": 2.071, "share_of_its_oxygens_on_Si": 0.48, "share_of_its_oxygens_on_Hf": 0.56}}, "Si_O_Si_bridges": 38, "oxygens_on_one_Si": 20, "O_O_bonds": 0}, "structure_from_the_learned_potentials": {"cell_angstrom": [10.5, 10.5, 29.0], "elements": "Si O O O O O Si O O O O O Si Si O Si O O O Si O O O Si O Si Si Si O O Si Si O Si Si Si O O O Si Si O Si O O Si O O O O O Si O Si O O O O Si O Si O Si O O O O O O O O O O O O O O O Hf Hf O O O O O Hf Hf Hf Hf O O O O O O O Hf O Hf Hf O Hf O Hf Hf O O O O O Hf O O O O O O Hf O O O Hf O O Hf Hf O Hf O O Hf O Hf Hf O Hf O O O O O O Hf Hf O Ca O Zr Zr Zr Zr Zr O O Ca O O Zr O O O O O O O O", "tags": "1101111100111111100001001000011101100010000010000010101010100010111001111112221212212121112122112122222122211121121221121211111222122122111222111111111111111111111111", "positions_angstrom": [[7.498, 2.309, 15.471], [0.828, 5.592, 12.893], [5.498, 1.942, 7.716], [5.202, 8.094, 11.888], [3.857, 1.153, 14.412], [3.57, 7.564, 9.981], [2.416, 6.654, 9.37], [9.703, 7.529, 14.84], [8.62, 5.064, 6.616], [3.021, 6.167, 7.922], [2.503, 1.078, 11.958], [5.158, 1.32, 12.169], [4.786, 8.526, 10.392], [5.208, 1.796, 13.747], [3.465, 6.148, 12.534], [1.249, 4.293, 16.191], [9.018, 4.423, 11.496], [2.45, 4.68, 5.713], [6.457, 4.384, 7.945], [3.416, 8.642, 6.177], [3.221, 0.674, 7.356], [8.301, 5.761, 9.147], [1.993, 8.897, 6.973], [6.089, 3.212, 6.894], [9.063, 7.049, 11.404], [8.752, 9.887, 7.238], [2.376, 6.126, 6.408], [6.188, 8.374, 7.728], [5.011, 3.895, 5.89], [3.759, 1.875, 9.851], [2.186, 5.261, 12.125], [3.91, 0.902, 11.22], [9.232, 0.253, 5.939], [8.37, 5.676, 10.741], [7.85, 7.077, 12.5], [0.744, 7.982, 7.5], [3.233, 3.182, 7.709], [9.786, 8.64, 7.411], [1.078, 7.515, 9.028], [7.53, 5.58, 7.732], [8.826, 3.444, 6.517], [0.48, 1.343, 7.556], [0.002, 1.269, 5.997], [3.533, 9.895, 5.147], [2.055, 5.449, 10.431], [3.462, 3.5, 6.11], [7.404, 2.807, 6.046], [4.726, 8.61, 7.11], [8.807, 0.345, 8.558], [3.287, 2.171, 5.203], [6.714, 0.039, 18.112], [3.953, 1.818, 8.258], [7.873, 3.608, 14.542], [2.821, 0.724, 5.75], [2.491, 3.689, 12.289], [9.991, 2.781, 5.59], [5.151, 3.42, 13.801], [9.069, 2.975, 8.059], [4.251, 7.456, 13.038], [6.768, 6.92, 7.31], [9.789, 1.638, 8.617], [0.836, 6.633, 6.57], [8.491, 8.617, 14.709], [7.237, 9.408, 7.064], [4.213, 10.021, 10.461], [10.402, 1.875, 10.034], [8.029, 5.95, 13.699], [3.229, 7.18, 5.496], [1.272, 0.677, 5.236], [6.133, 5.483, 16.11], [2.025, 5.727, 16.462], [6.022, 8.463, 9.344], [9.127, 5.449, 20.258], [6.278, 5.267, 19.546], [8.816, 1.65, 16.161], [10.119, 5.411, 23.804], [2.062, 5.417, 23.843], [7.63, 3.669, 22.035], [1.901, 2.167, 13.669], [0.914, 0.161, 23.424], [9.237, 0.373, 18.241], [10.156, 3.661, 21.846], [2.063, 8.91, 23.843], [3.817, 8.881, 20.026], [4.863, 5.423, 23.785], [0.003, 0.315, 19.78], [3.494, 8.916, 22.309], [2.597, 1.992, 18.542], [0.306, 7.155, 16.431], [1.093, 2.068, 19.888], [4.865, 1.922, 23.787], [9.073, 8.782, 20.023], [10.156, 7.163, 21.847], [4.904, 7.168, 21.826], [1.141, 5.288, 19.829], [6.275, 2.053, 19.622], [8.747, 5.419, 22.331], [1.518, 7.26, 18.387], [8.746, 1.919, 22.331], [0.914, 7.164, 23.426], [7.632, 7.171, 22.036], [6.154, 0.171, 23.419], [4.863, 8.92, 23.783], [2.478, 9.097, 18.405], [0.915, 3.662, 23.426], [2.376, 0.163, 22.025], [4.903, 3.666, 21.83], [1.114, 9.126, 19.887], [3.787, 3.699, 18.256], [3.812, 5.5, 20.197], [6.156, 3.67, 23.418], [7.361, 8.436, 15.902], [6.357, 8.909, 19.979], [7.303, 5.42, 23.848], [3.753, 1.932, 20.209], [2.378, 3.666, 22.028], [10.119, 8.919, 23.803], [5.331, 7.144, 19.704], [4.126, 7.028, 18.016], [2.065, 1.912, 23.843], [1.73, 8.777, 16.311], [6.156, 7.17, 23.415], [6.734, 2.79, 16.831], [9.016, 1.904, 20.238], [2.645, 5.494, 18.478], [10.257, 3.748, 19.734], [2.116, 3.315, 15.29], [3.495, 1.915, 22.311], [7.306, 1.922, 23.853], [7.628, 0.172, 22.037], [5.121, 3.705, 19.795], [7.303, 8.922, 23.849], [3.494, 5.418, 22.311], [5.27, 0.108, 19.654], [2.375, 7.166, 22.024], [8.746, 8.921, 22.329], [9.572, 6.596, 17.951], [1.313, 0.391, 17.962], [8.993, 3.533, 18.253], [4.902, 0.169, 21.83], [10.123, 1.912, 23.799], [10.154, 0.159, 21.844], [10.432, 7.068, 19.747], [7.859, 1.875, 18.3], [1.255, 3.648, 17.746], [7.739, 5.265, 17.766], [9.767, 8.876, 17.103], [5.565, 7.486, 16.33], [2.991, 9.796, 15.03], [6.28, 4.98, 14.257], [10.264, 0.16, 16.239], [7.959, 8.964, 18.278], [3.212, 8.579, 13.52], [6.893, 6.092, 11.511], [1.652, 2.933, 10.309], [10.358, 4.892, 15.597], [7.68, 8.461, 13.272], [9.707, 4.503, 13.474], [5.241, 6.914, 14.217], [6.693, 7.356, 18.072], [6.559, 1.338, 14.534], [9.187, 10.049, 14.702], [3.796, 0.312, 18.24], [1.344, 0.601, 14.949], [0.057, 2.754, 13.417], [4.435, 9.1, 16.156]]}, "structure_after_r2SCAN": {"cell_angstrom": [10.5, 10.5, 29.0], "elements": "Si O O O O O Si O O O O O Si Si O Si O O O Si O O O Si O Si Si Si O O Si Si O Si Si Si O O O Si Si O Si O O Si O O O O O Si O Si O O O O Si O Si O Si O O O O O O O O O O O O O O O Hf Hf O O O O O Hf Hf Hf Hf O O O O O O O Hf O Hf Hf O Hf O Hf Hf O O O O O Hf O O O O O O Hf O O O Hf O O Hf Hf O Hf O O Hf O Hf Hf O Hf O O O O O O Hf Hf O Ca O Zr Zr Zr Zr Zr O O Ca O O Zr O O O O O O O O", "tags": "1101111100111111100001001000011101100010000010000010101010100010111001111112221212212121112122112122222122211121121221121211111222122122111222111111111111111111111111", "positions_angstrom": [[7.691, 2.574, 15.431], [1.003, 5.766, 12.864], [5.498, 1.942, 7.716], [5.305, 8.214, 11.836], [4.08, 1.429, 14.385], [3.589, 7.731, 9.924], [2.468, 6.749, 9.348], [9.933, 7.799, 14.793], [8.62, 5.064, 6.616], [3.021, 6.167, 7.922], [2.643, 1.196, 12.019], [5.302, 1.529, 12.12], [4.833, 8.647, 10.366], [5.412, 2.059, 13.682], [3.622, 6.291, 12.529], [1.514, 4.604, 16.126], [9.174, 4.572, 11.5], [2.45, 4.68, 5.713], [6.457, 4.384, 7.945], [3.416, 8.642, 6.177], [3.221, 0.674, 7.356], [8.336, 5.78, 9.125], [1.993, 8.897, 6.973], [6.089, 3.212, 6.894], [9.275, 7.172, 11.286], [8.752, 9.887, 7.238], [2.376, 6.126, 6.408], [6.188, 8.374, 7.728], [5.011, 3.895, 5.89], [3.774, 1.966, 9.847], [2.35, 5.408, 12.093], [4.027, 1.047, 11.229], [9.232, 0.253, 5.939], [8.507, 5.796, 10.713], [8.105, 7.294, 12.421], [0.744, 7.982, 7.5], [3.233, 3.182, 7.709], [9.786, 8.64, 7.411], [1.088, 7.538, 9.027], [7.53, 5.58, 7.732], [8.826, 3.444, 6.517], [0.48, 1.343, 7.556], [0.002, 1.269, 5.997], [3.533, 9.895, 5.147], [2.174, 5.559, 10.424], [3.462, 3.5, 6.11], [7.404, 2.807, 6.046], [4.726, 8.61, 7.11], [8.807, 0.345, 8.558], [3.287, 2.171, 5.203], [7.02, 0.383, 18.061], [3.953, 1.818, 8.258], [8.067, 3.871, 14.505], [2.821, 0.724, 5.75], [2.665, 3.837, 12.23], [9.991, 2.781, 5.59], [5.376, 3.68, 13.726], [9.069, 2.975, 8.059], [4.371, 7.626, 13.014], [6.768, 6.92, 7.31], [9.789, 1.638, 8.617], [0.836, 6.633, 6.57], [8.75, 8.913, 14.591], [7.237, 9.408, 7.064], [4.332, 10.166, 10.466], [10.43, 1.912, 10.018], [8.248, 6.215, 13.668], [3.229, 7.18, 5.496], [1.272, 0.677, 5.236], [6.425, 5.816, 16.052], [2.29, 6.038, 16.389], [6.064, 8.523, 9.33], [9.498, 5.787, 20.196], [6.618, 5.608, 19.449], [9.017, 1.913, 16.099], [10.518, 5.767, 23.734], [2.461, 5.772, 23.774], [8.029, 4.024, 21.966], [2.088, 2.411, 13.662], [1.313, 0.517, 23.354], [9.545, 0.698, 18.186], [10.556, 4.016, 21.777], [2.462, 9.266, 23.774], [4.182, 9.221, 19.934], [5.263, 5.778, 23.715], [0.354, 0.657, 19.7], [3.894, 9.271, 22.239], [2.924, 2.332, 18.468], [0.575, 7.474, 16.366], [1.448, 2.406, 19.824], [5.264, 2.278, 23.717], [9.434, 9.132, 19.971], [10.555, 7.518, 21.778], [5.304, 7.523, 21.757], [1.499, 5.613, 19.738], [6.617, 2.405, 19.577], [9.146, 5.774, 22.262], [1.844, 7.604, 18.32], [9.146, 2.274, 22.261], [1.314, 7.519, 23.356], [8.031, 7.526, 21.966], [6.554, 0.526, 23.349], [5.263, 9.276, 23.713], [2.807, 9.436, 18.319], [1.315, 4.018, 23.356], [2.775, 0.518, 21.956], [5.303, 4.022, 21.761], [1.48, 9.48, 19.821], [4.094, 4.049, 18.189], [4.167, 5.863, 20.12], [6.556, 4.025, 23.348], [7.586, 8.775, 15.743], [6.716, 9.254, 19.926], [7.703, 5.776, 23.778], [4.11, 2.283, 20.13], [2.778, 4.022, 21.959], [10.518, 9.275, 23.733], [5.674, 7.49, 19.625], [4.447, 7.366, 17.933], [2.465, 2.268, 23.773], [1.977, 9.077, 16.245], [6.556, 7.526, 23.346], [6.968, 3.09, 16.8], [9.38, 2.251, 20.16], [2.989, 5.85, 18.394], [10.599, 4.086, 19.647], [2.379, 3.644, 15.198], [3.895, 2.271, 22.242], [7.706, 2.278, 23.784], [8.027, 0.528, 21.967], [5.455, 4.057, 19.715], [7.703, 9.277, 23.779], [3.894, 5.773, 22.241], [5.596, 0.462, 19.586], [2.775, 7.521, 21.954], [9.145, 9.277, 22.26], [9.902, 6.907, 17.904], [1.626, 0.718, 17.888], [9.299, 3.871, 18.184], [5.302, 0.524, 21.76], [10.523, 2.268, 23.73], [10.554, 0.515, 21.774], [10.786, 7.402, 19.678], [8.176, 2.214, 18.246], [1.544, 3.945, 17.665], [8.068, 5.608, 17.66], [10.025, 9.178, 17.041], [5.845, 7.817, 16.247], [3.218, 10.058, 14.939], [6.48, 5.26, 14.205], [10.502, 0.447, 16.183], [8.261, 9.312, 18.275], [3.34, 8.765, 13.472], [7.081, 6.298, 11.511], [1.651, 3.023, 10.317], [10.597, 5.161, 15.558], [7.984, 8.718, 13.127], [9.887, 4.706, 13.473], [5.394, 7.159, 14.19], [7.008, 7.714, 17.983], [6.756, 1.601, 14.49], [9.489, 10.326, 14.609], [4.119, 0.659, 18.174], [1.593, 0.882, 14.946], [0.233, 2.958, 13.419], [4.654, 9.399, 16.082]]}, "run_times": ["melt and quench of 2 cells with the learned potential PET-MAD, 64 runs (166 atoms): 1,982 to 6,646 s each on 4 vCPUs (AMD EPYC, Intel Xeon).", "r²SCAN relaxation, 126 runs (166 atoms): 110 to 870 s each on 16 vCPUs (AMD EPYC, Intel Xeon).", "HSE06 single point, 4 runs (166 atoms): 451 to 991 s each on 16 vCPUs (AMD EPYC, Intel Xeon)."]}